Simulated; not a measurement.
{"formula": "La6SeBr8", "space_group": "R-3", "property": "relaxed structure and formation energy", "method": {"name": "r²SCAN+rVV10", "program": "dft", "known_error": "On layered crystals in our tests, it missed measured formation enthalpies by 0.08 eV per atom and volumes by 1.9% on average. Its competing phases and elements may have used any of our builds. Put on one zero, their energies agreed within 0.13 meV per atom in nine of ten, but about one magnetic run in fifty ended in another state."}, "notes": ["The hull is built from a list of measured and predicted phases of these elements, in the same method. Most of those were relaxed by a learned potential and then loosely by DFT, which in a few left the potential's cell as it was.", "The states at the Fermi level are averaged over about 0.1 eV.", "A label such as Br1 counts that element's sites, in the structure's order.", "Our list of phases has no other structure of this formula, so none was compared."], "values": {"formation_energy_eV_per_atom": -1.926, "energy_above_hull_meV_per_atom": 53, "cohesive_energy_eV_per_atom": 4.59, "band_gap_eV": 0.0, "states_at_fermi_level_per_eV_per_atom": 0.54, "unenhanced_sommerfeld_coefficient_mJ_per_K2_per_mol_of_atoms": 1.27, "density_g_per_cm3": 5.44, "volume_Å3_per_atom": 31.59, "magnetic_order": "none", "dimensions_of_bonding": 2, "is_polar": false, "nearest_neighbours_Å": {"La–Se": 2.93, "La–Br": 3.0}, "neighbours": {"La": "1 Se at 2.93 Å and 5 Br (2 at 3.00, 2 at 3.06 and 1 at 3.10 Å) [LaSeBr₅ octahedron]", "Se": "6 La at 2.93 Å", "Br1": "6 La at 3.00 Å", "Br2": "3 La (2 at 3.06 and 1 at 3.10 Å)"}, "lowest_mixture_of_other_formulas": [{"formula": "LaBr", "space_group": "P6_3/mmc", "share_of_atoms": 0.356, "formation_energy_eV_per_atom": -1.605, "structure_is_by_analogy": true}, {"formula": "La2SeBr2", "space_group": "P-3m1", "share_of_atoms": 0.333, "formation_energy_eV_per_atom": -2.162, "structure_is_by_analogy": true}, {"formula": "La2Br5", "space_group": "P2_1/m", "share_of_atoms": 0.311, "formation_energy_eV_per_atom": -2.213, "structure_is_from": "the Materials Project"}], "energy_above_that_mixture_meV_per_atom": 53}, "structure": {"cell": {"a": 7.39, "c": 30.052}, "sites": [["La", "18f", 0, 0.3259, 0.0558], ["Se", "3a", 0, 0, 0], ["Br", "6c", 0, 0, 0.3333], ["Br", "18f", 0.0001, 0.3355, 0.8832]], "relaxed_in": "r²SCAN+rVV10", "before_relaxation": {"source": "a calculated one from the Alexandria database", "space_group": "R-3", "cell": {"a": 7.443, "c": 31.943}, "sites": [["La", "18f", 0.0001, 0.3278, 0.0523], ["Se", "3a", 0, 0, 0], ["Br", "6c", 0, 0, 0.3333], ["Br", "18f", 0, 0.334, 0.8903]]}}, "notes_on_the_results": {"notes": ["DFT reaches this structure both by itself and after a learned potential has taken the relaxation's first steps. No distortion of lower symmetry was looked for, except any that an order of spins or orbitals brings, so the crystal may be unstable against one.", "Through its 1 Se and 5 Br, La shares edges with 9 La, and corners with 3 La (La–Se/Br–La 178 to 180°).", "The strongest bonds, judged by their lengths, form layers, and the shortest contact between those is Br–Br at 3.88 Å.", "The formation energy is relative to double hcp La, trigonal Se and solid Br₂.", "No lower state came from starting with parallel or opposed spins."]}, "run_times": {"relaxation_and_ground_state": ["The learned potential PET-MAD, first guess at the structure, which DFT may not use (15 atoms): 17 s on 4 vCPUs (AMD EPYC).", "r²SCAN+rVV10 single point, 5 runs (15 atoms): from 12 s (49 k-points, light settings) to 28 s (25 k-points, spin-polarised) on 4 vCPUs (Intel Xeon), summing to 85 s.", "r²SCAN+rVV10 single point, 8 runs (spin-polarised, light settings): from 8 s to 31 s (both of those: 15 atoms, 49 k-points) on 16 vCPUs (Intel Xeon), summing to 2.5 min.", "r²SCAN+rVV10 relaxation, 3 runs (15 atoms): from 11 s (32 k-points, 6 steps) to 22 s (196 k-points, 6 steps) on 16 vCPUs, summing to 46 s.", "r²SCAN+rVV10 single point with band energies (15 atoms, 108 k-points, bands at 98 k-points): 29 s on 16 vCPUs (Intel Xeon).", "Together these used 67 vCPU-minutes."]}}